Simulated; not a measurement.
{"formula": "EuZn2Sn2", "space_group": "P4/nmm", "property": "altermagnetism and spin splitting", "method": {"name": "r²SCAN", "program": "dft", "known_error": "Its classing of a given order agreed with a second analysis for all 137 antiferromagnets in our tests, so it is as sure as the calculated order and structure."}, "notes": ["These values belong to the calculated collinear order, which may well not be the real one, and another order would have others.", "The values leave out spin–orbit coupling.", "The remaining notes are on the crystal's structure and ground state.", "r²SCAN puts Eu's filled 4f levels too high, which narrows the gap of a compound of divalent Eu or closes it, and its volume can be 5% too small.", "r²SCAN can choose the wrong magnetic order in a metal."], "caution": "The crystal's structure or ground state is in some doubt; see the notes after the results.", "structure": {"origin_choice": 2, "cell": {"a": 4.601, "c": 11.183}, "sites": [["Eu", "2c", 0.25, 0.25, 0.2449], ["Zn", "2a", 0.75, 0.25, 0], ["Zn", "2c", 0.25, 0.25, 0.637], ["Sn", "2b", 0.75, 0.25, 0.5], ["Sn", "2c", 0.25, 0.25, 0.8675]], "relaxed_in": "r²SCAN", "starting_structure": "a calculated one from the Materials Project"}, "values": {"is_altermagnet": false, "largest_spin_moment_within_a_sphere_μB": 6.92}, "ground_state": {"method": "r²SCAN", "program": "dft", "energy_above_hull_meV_per_atom": 13, "magnetic_order": "antiferromagnetic", "kind_of_order_is_decided_in_this_method": false}, "notes_on_the_results": {"notes": ["In the calculated order, spins are parallel out to 6.51 Å, and opposed in all of the Eu–Eu pairs at 6.57 Å and in none at 9.11 Å. The real crystal's pattern can be another.", "It isn't an altermagnet, since a translation takes one spin's atoms to the other's, which makes the two spins' bands the same at every k-point. None of the orders that were searched is one.", "The remaining notes are on the crystal's structure and ground state.", "The magnetic order is undecided, since the lowest states are too close to rank with confidence."]}}